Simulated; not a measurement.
{"material": "RhAs on 3C-SiC(110)", "family": "contacts to silicon carbide", "design": {"semiconductor": "3C-SiC", "face": "(110)", "contact": "RhAs"}, "name": "RhAs on 3C-SiC(110)", "semiconductor": "3C-SiC", "semiconductor_face": "(110)", "contact": "RhAs", "contact_structure": "relaxed from COD 9017395", "contact_space_group": "Pnma", "spin": "none, so any magnetic order is left out", "terminating_element": null, "segregated_element": null, "method": "Periodic cells of alternating semiconductor and contact, each with two interfaces and its own orientation of the contact, which takes the strain. The learned potential PET-MAD chose each cell's endings and arrangement. Our DFT code then relaxed all but the semiconductor's middle in r²SCAN (PAW, 480 eV). A barrier joins r²SCAN's Fermi level to the bulk's HSE06 band edges through the electrostatic potential in that middle, with spin–orbit coupling in the valence edge. It and the interface energy are means of the cell's two interfaces. The interface energy is against the bulk semiconductor and the strained contact, whose strain energy is the learned potential's, at the chemical potentials given, which are in the middle of any range that is left free, and against the pure element for any added atoms. That with no reservoir has each cell at the potentials that favour it least, of those that the two crystals allow. A relaxation has settled once its forces are under 0.12 eV/Å and the next step promises under 0.03 eV, or once they are under 0.35 eV/Å and two steps have gained under 0.03 eV.", "check_against_measurements": {"summary": "This method failed its comparison with measurements on such contacts. Against 8 published barriers of cleanly laid or reacted contacts on bare 6H-SiC, it was 0.39 eV off (root mean square), and 0.18 eV too high on average. Seven more, on oxygen-covered 3C-SiC, were 0.71 eV too low. Over all 15, the difference between two contacts was 0.51 eV off, which is worse than the 0.41 eV of predicting none, and had the right sign in only 12 of 23 pairs that differ by 0.2 eV or more. Most compounds, and interface energies, are unchecked. The calculated gaps are 0.11 to 0.14 eV under the measured ones in Hara's thesis (Kyoto University). So these values are this method's, and aren't known to be a real contact's.", "properties": {}}, "notes": ["with one cell, the barrier is that of the arrangement found, and another search could give a different one", "arsenic's chemical potential is against its layers as r²SCAN relaxed them, which lie much further apart than in grey arsenic", "every interface is clean and at 0 K; the search lets the outer 3 to 4 Å of each crystal mix, which for a reactive metal can take up most or all of the contact, as that may be only 11 Å thick", "the search is short and can miss the lowest arrangement, and the barriers have no image lowering or band bending", "the k-mesh is shifted to leave out the zone's centre, so states at a band's very edge aren't sampled; a negative barrier means that the Fermi level lies in the band, and its size is rough", "VASP supplied the band edges' small steps from the k-mesh to the true extrema, and the spin–orbit shift"], "electron_barrier_eV": 0.82, "hole_barrier_eV": 1.41, "hse06_band_gap_eV": 2.22, "interface_energy_J_per_m2": 0.98, "interface_energy_with_no_reservoir_J_per_m2": 2.02, "values_are": "means over the cells", "cells_without_a_result": 0, "barrier_standard_error_eV": 0.27, "barrier_standard_error_is": "from the 0.27 eV by which such a contact's cells usually scatter", "chemical_potentials_against_the_elements_eV": {"Si": -0.36, "C": -0.36, "Rh": -0.52, "As": -0.52}, "cells": [{"contact_face": "(011)", "contact_strains_percent": [6.5, -6.0], "area_angstrom2": 40.2, "formula": "C39As16Rh22Si45", "electron_barrier_eV": 0.82, "hole_barrier_eV": 1.41, "interface_energy_J_per_m2": 0.98, "rough_electron_barriers_at_the_semiconductors_upper_and_lower_faces_from_the_field_in_its_middle_eV": [0.88, 0.75], "k_mesh": [6, 4, 1], "largest_force_eV_per_angstrom": 0.223, "relaxation_settled": true, "thickest_mixed_layer_angstrom": 0.0, "contact_atoms": 38, "contact_atoms_over_3.6_angstrom_from_the_semiconductors": 26, "structure_from_the_learned_potential": {"lattice_angstrom": [[3.079, 4.354, 0.0], [-6.157, 4.354, 0.0], [-1.216, 4.062, 37.653]], "species": ["Rh", "Rh", "As", "As", "As", "As", "Rh", "Rh", "Rh", "Rh", "Rh", "Si", "Si", "Si", "Si", "Si", "C", "C", "Si", "C", "C", "C", "Si", "Si", "C", "Si", "Si", "C", "Si", "C", "Si", "C", "Si", "C", "Si", "C", "Si", "C", "Si", "C", "Si", "C", "Si", "C", "Si", "C", "Si", "C", "Si", "C", "Si", "C", "Si", "C", "Si", "C", "Si", "C", "Si", "C", "Si", "C", "Si", "C", "Si", "C", "Si", "C", "Si", "C", "Si", "C", "Si", "C", "Si", "C", "C", "Si", "C", "Si", "C", "Si", "C", "Si", "Si", "C", "C", "Si", "C", "C", "Si", "Si", "Si", "Si", "Si", "Rh", "Rh", "Rh", "Rh", "Rh", "As", "As", "As", "As", "Rh", "Rh", "Rh", "Rh", "As", "As", "As", "As", "Rh", "Rh", "Rh", "Rh", "As", "As", "As", "As", "Rh", "Rh"], "cartesian_positions_angstrom": [[1.817, 4.438, -14.692], [-2.754, 4.263, -14.702], [-5.08, 4.792, -13.829], [-2.356, 2.075, -13.632], [-1.77, 5.79, -13.02], [0.813, 2.988, -12.755], [-3.073, 7.74, -12.256], [-1.445, 3.602, -11.99], [-4.608, 5.626, -10.79], [-1.54, 1.224, -10.682], [-1.624, 5.946, -10.602], [-3.059, 4.029, -10.157], [-3.017, 8.385, -10.045], [-0.148, 4.234, -10.036], [-4.621, 6.497, -8.565], [-1.549, 2.124, -8.522], [-0.023, 3.235, -8.465], [-3.046, 3.27, -8.424], [-1.525, 6.568, -8.395], [-3.094, 7.6, -8.376], [-4.622, 5.441, -6.966], [1.53, 5.432, -6.941], [-0.0, 4.339, -6.933], [-3.068, 4.372, -6.93], [-1.524, 5.437, -6.904], [-0.008, 0.011, -6.908], [-1.535, 6.537, -5.378], [-3.078, 3.274, -5.389], [-4.616, 6.528, -5.405], [-3.078, 7.62, -5.38], [-1.545, 2.177, -5.398], [-0.0, 3.258, -5.392], [-3.079, 4.354, -3.848], [-1.539, 5.442, -3.848], [-6.157, 4.354, -3.848], [-4.618, 5.442, -3.848], [0.0, 4.354, -3.848], [-1.539, 1.088, -3.848], [-1.539, 6.531, -2.309], [-3.079, 3.265, -2.309], [-4.618, 6.531, -2.309], [-3.079, 7.619, -2.309], [-1.539, 2.177, -2.309], [0.0, 3.265, -2.309], [-3.079, 4.354, -0.77], [-1.539, 5.442, -0.77], [-6.157, 4.354, -0.77], [-4.618, 5.442, -0.77], [0.0, 4.354, -0.77], [-1.539, 1.088, -0.77], [-1.539, 6.531, 0.77], [-3.079, 3.265, 0.77], [-4.618, 6.531, 0.77], [-3.079, 7.619, 0.77], [-1.539, 2.177, 0.77], [0.0, 3.265, 0.77], [-3.079, 4.354, 2.309], [-1.539, 5.442, 2.309], [-6.157, 4.354, 2.309], [-4.618, 5.442, 2.309], [0.0, 4.354, 2.309], [-1.539, 1.088, 2.309], [-1.539, 6.531, 3.848], [-3.079, 3.265, 3.848], [-4.618, 6.531, 3.848], [-3.079, 7.619, 3.848], [-1.539, 2.177, 3.848], [0.0, 3.265, 3.848], [-3.078, 4.356, 5.39], [-1.535, 5.44, 5.386], [-6.158, 4.354, 5.385], [-4.619, 5.443, 5.395], [0.002, 4.35, 5.394], [-1.54, 1.09, 5.394], [-1.532, 6.535, 6.919], [-3.077, 7.617, 6.912], [-3.077, 3.275, 6.931], [-1.546, 2.176, 6.942], [-0.001, 3.257, 6.937], [1.541, 2.174, 6.949], [-1.526, 5.435, 8.451], [-0.006, 0.008, 8.436], [1.53, 5.425, 8.481], [-3.07, 4.373, 8.478], [-0.002, 4.336, 8.483], [-4.623, 5.442, 8.508], [-3.09, 7.592, 9.896], [-1.518, 6.565, 9.947], [-3.045, 3.267, 9.956], [-0.022, 3.23, 10.019], [-1.551, 2.129, 10.052], [-4.614, 6.488, 10.118], [-3.031, 8.468, 11.502], [-0.186, 4.234, 11.589], [-3.233, 3.734, 11.792], [-1.52, 6.038, 12.196], [-1.581, 1.237, 12.229], [-4.567, 5.58, 12.352], [-1.498, 3.65, 13.504], [-3.183, 7.774, 13.662], [0.772, 3.016, 14.372], [-1.965, 5.838, 14.575], [-1.973, 2.143, 15.329], [-5.015, 4.693, 15.154], [1.887, 4.361, 16.228], [-2.872, 4.318, 16.247], [-0.881, 6.184, 16.732], [0.611, 2.009, 16.818], [-0.533, 4.016, 17.512], [-3.239, 6.703, 17.487], [-3.319, 3.4, 18.558], [-0.561, 0.747, 18.569], [-4.446, 5.475, 19.465], [0.158, 5.534, 19.489], [-2.451, 7.322, 19.798], [-0.867, 2.997, 19.718], [-2.056, 5.1, 20.68], [1.342, 3.359, 20.667], [-4.86, 4.499, 21.728], [-2.168, 1.954, 21.68], [0.006, 2.269, 22.485], [-1.386, 6.637, 22.606]]}, "structure_relaxed_in_r2scan": {"lattice_angstrom": [[3.079, 4.354, 0.0], [-6.157, 4.354, 0.0], [-1.403, 4.27, 37.594]], "species": ["Rh", "Rh", "As", "As", "As", "As", "Rh", "Rh", "Rh", "Rh", "Rh", "Si", "Si", "Si", "Si", "Si", "C", "C", "Si", "C", "C", "C", "Si", "Si", "C", "Si", "Si", "C", "Si", "C", "Si", "C", "Si", "C", "Si", "C", "Si", "C", "Si", "C", "Si", "C", "Si", "C", "Si", "C", "Si", "C", "Si", "C", "Si", "C", "Si", "C", "Si", "C", "Si", "C", "Si", "C", "Si", "C", "Si", "C", "Si", "C", "Si", "C", "Si", "C", "Si", "C", "Si", "C", "Si", "C", "C", "Si", "C", "Si", "C", "Si", "C", "Si", "Si", "C", "C", "Si", "C", "C", "Si", "Si", "Si", "Si", "Si", "Rh", "Rh", "Rh", "Rh", "Rh", "As", "As", "As", "As", "Rh", "Rh", "Rh", "Rh", "As", "As", "As", "As", "Rh", "Rh", "Rh", "Rh", "As", "As", "As", "As", "Rh", "Rh"], "cartesian_positions_angstrom": [[1.682, 4.385, -14.625], [-2.91, 4.358, -14.712], [-5.25, 4.782, -13.713], [-2.476, 2.149, -13.695], [-2.073, 5.859, -12.971], [0.61, 2.926, -12.664], [-3.287, 7.753, -12.129], [-1.65, 3.666, -11.94], [-4.659, 5.574, -10.791], [-1.589, 1.272, -10.675], [-1.334, 6.138, -10.7], [-3.238, 3.882, -10.14], [-3.09, 8.441, -9.961], [-0.184, 4.226, -10.067], [-4.631, 6.476, -8.565], [-1.562, 2.15, -8.49], [-0.032, 3.237, -8.488], [-3.04, 3.295, -8.373], [-1.514, 6.574, -8.434], [-3.105, 7.576, -8.359], [-4.637, 5.432, -6.958], [1.526, 5.422, -6.942], [-0.007, 4.337, -6.935], [-3.071, 4.387, -6.905], [-1.524, 5.445, -6.923], [-0.016, -0.004, -6.894], [-1.533, 6.54, -5.385], [-3.078, 3.278, -5.377], [-4.622, 6.525, -5.406], [-3.084, 7.614, -5.371], [-1.55, 2.178, -5.397], [-0.004, 3.254, -5.393], [-3.079, 4.354, -3.848], [-1.539, 5.442, -3.848], [-6.157, 4.354, -3.848], [-4.618, 5.442, -3.848], [0.0, 4.354, -3.848], [-1.539, 1.088, -3.848], [-1.539, 6.531, -2.309], [-3.079, 3.265, -2.309], [-4.618, 6.531, -2.309], [-3.079, 7.619, -2.309], [-1.539, 2.177, -2.309], [0.0, 3.265, -2.309], [-3.079, 4.354, -0.77], [-1.539, 5.442, -0.77], [-6.157, 4.354, -0.77], [-4.618, 5.442, -0.77], [0.0, 4.354, -0.77], [-1.539, 1.088, -0.77], [-1.539, 6.531, 0.77], [-3.079, 3.265, 0.77], [-4.618, 6.531, 0.77], [-3.079, 7.619, 0.77], [-1.539, 2.177, 0.77], [0.0, 3.265, 0.77], [-3.079, 4.354, 2.309], [-1.539, 5.442, 2.309], [-6.157, 4.354, 2.309], [-4.618, 5.442, 2.309], [0.0, 4.354, 2.309], [-1.539, 1.088, 2.309], [-1.539, 6.531, 3.848], [-3.079, 3.265, 3.848], [-4.618, 6.531, 3.848], [-3.079, 7.619, 3.848], [-1.539, 2.177, 3.848], [0.0, 3.265, 3.848], [-3.078, 4.351, 5.392], [-1.543, 5.443, 5.386], [-6.158, 4.357, 5.381], [-4.615, 5.442, 5.393], [-0.008, 4.351, 5.396], [-1.546, 1.085, 5.392], [-1.543, 6.536, 6.925], [-3.088, 7.614, 6.896], [-3.084, 3.266, 6.923], [-1.55, 2.177, 6.94], [-0.002, 3.252, 6.935], [1.537, 2.169, 6.952], [-1.528, 5.439, 8.458], [-0.022, -0.001, 8.419], [1.526, 5.427, 8.48], [-3.07, 4.379, 8.453], [-0.007, 4.34, 8.476], [-4.637, 5.426, 8.502], [-3.106, 7.59, 9.883], [-1.53, 6.565, 9.966], [-3.05, 3.282, 9.936], [-0.03, 3.244, 10.036], [-1.561, 2.151, 10.03], [-4.622, 6.487, 10.102], [-3.062, 8.465, 11.478], [-0.185, 4.254, 11.605], [-3.243, 3.806, 11.733], [-1.473, 6.083, 12.231], [-1.579, 1.287, 12.22], [-4.601, 5.589, 12.338], [-1.543, 3.657, 13.53], [-3.247, 7.803, 13.655], [0.711, 2.948, 14.303], [-2.01, 5.925, 14.554], [-2.087, 2.212, 15.434], [-5.14, 4.749, 15.242], [1.808, 4.297, 16.177], [-2.925, 4.495, 16.257], [-1.127, 6.462, 16.766], [0.129, 2.212, 16.753], [-0.705, 4.277, 17.532], [-3.572, 6.679, 17.447], [-3.517, 3.614, 18.556], [-0.828, 0.889, 18.511], [-4.766, 5.662, 19.483], [-0.052, 5.689, 19.5], [-2.675, 7.447, 19.713], [-1.208, 3.246, 19.783], [-2.313, 5.272, 20.708], [1.11, 3.579, 20.606], [-5.118, 4.607, 21.694], [-2.344, 2.102, 21.722], [-0.051, 2.333, 22.374], [-1.644, 6.754, 22.542]]}}], "notes_on_the_results": {"notes": ["the search could add or remove atoms at the chemical potentials given, as if from a reservoir, and the interface energy includes what that gained; had the two crystals been their only source, with pure elements left over, the same cells would give 2.02 J/m², or less if those elements reacted in turn"]}, "run_times": ["structure search with the learned potential PET-MAD, 2 runs (122 to 131 atoms): 613 to 642 s each on 16 vCPUs (AMD EPYC).", "r²SCAN relaxation in our DFT code (122 atoms): 532 s on 16 vCPUs (Intel Xeon).", "r²SCAN single point in our DFT code (122 atoms): 473 s on 16 vCPUs (Intel Xeon)."]}